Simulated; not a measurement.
{"series": "Sc(cyclo[C(CH2)CHCHCHCH])(MeCp)2* → Sc(MeCp)2* + cyclo[C(CH2)CHCHCHCH]* (MeCp is methylcyclopentadienyl, C6H7), on the clean faces of conductors", "what_changes": "the face", "about": "These values are gathered from the members' own records, and the series may have further members that aren't given here. A pair of members is compared in the methods that have both. The methods disagree on it if two put it in opposite orders, each by more than any stated margin, and it's otherwise too close to tell if one is within that margin. Signs are counted likewise. A percentage is null where the mean size is within the margin. Agreement between methods doesn't show that they're right.", "quantities": [{"quantity": "the reaction's energy, in eV", "methods_and_checks": ["Plane-wave PAW DFT. rev-vdW-DF2 made the structures and vibrations, from starts that learned potentials proposed, and r²SCAN+rVV10, optB88-vdW and RPBE are single points on those structures. optB88-vdW is close kin to rev-vdW-DF2, so their agreement shows little, and RPBE has no dispersion, so it binds large fragments too weakly. A star marks what is adsorbed. Each fragment is alone in its cell on a clean face, where a film that grows is crowded and rough. Energies are electronic, with no zero-point energy unless they say so. Against 9 binding energies of H, O and small molecules on Ru, Rh and Ir, derived from measurements, the mean absolute error was 0.33 eV (29% of the mean size) in rev-vdW-DF2, 0.49 (43%) in r²SCAN+rVV10, 0.33 (29%) in optB88-vdW and 0.29 (25%) in RPBE. In rev-vdW-DF2, all of them were too strong. RPBE's error is mostly that of NH₃ and two alkanes, which it binds too weakly or not at all. In rev-vdW-DF2, 7 differences between them of over 0.2 eV (0.61 on average) were 25% off, and 100% had the right sign. So rev-vdW-DF2 missed our pass mark (0.2 eV and 25%, with differences under 50% off and 85% right in sign). Trends between faces are barely tested. No measured case had a halogen, a precursor or a large ligand, or was on Mo or a compound. In all 26 whole reactions that were checked against tabulated enthalpies (of metal halides, carbonyls and RuO₄), all four methods put the way from the gaseous precursor to the film too far uphill, by a mean 1.6 to 1.9 eV a molecule (47% to 57% of the mean size). Their spread doesn't show this error, and how it's shared among the steps is unknown."], "members": [{"member": "Al₃Sc(111)", "note": "Sc(cyclo[C(CH2)CHCHCHCH])(MeCp)2* is 0.13 eV higher in rev-vdW-DF2 in the lowest pose found with no bond past the usual limit. Sc(cyclo[C(CH2)CHCHCHCH])(MeCp)2* has a ring that lies on the slab, and holds its Sc by only one carbon, so it's well on the way to splitting.", "rev-vdW-DF2": -0.37, "r²SCAN+rVV10": -0.43, "optB88-vdW": -0.3, "RPBE": -0.54}, {"member": "ScSi(010)", "note": "Sc(cyclo[C(CH2)CHCHCHCH])(MeCp)2* has a ring that lies on the slab, and holds its Sc by only one carbon, so it's well on the way to splitting.", "rev-vdW-DF2": -0.33, "r²SCAN+rVV10": -0.29, "optB88-vdW": -0.31, "RPBE": -0.56}], "agreement": {"margin": 0.05, "all methods but RPBE": {"on_each_member's_sign": {"agree": 2, "disagree": 0}, "on_each_pair's_order": {"agree": 0, "disagree": 0, "too_close_to_tell": 1}}, "all methods": {"on_each_member's_sign": {"agree": 2, "disagree": 0}, "on_each_pair's_order": {"agree": 0, "disagree": 0, "too_close_to_tell": 1}}, "r²SCAN+rVV10 against rev-vdW-DF2": {"on_each_member's_sign": {"agree": 2, "disagree": 0}, "on_each_pair's_order": {"agree": 0, "disagree": 0, "too_close_to_tell": 1}, "mean_difference": -0.01, "mean_absolute_difference_as_percent_of_the_mean_size": 14.3, "mean_absolute_difference_in_changes_between_members_as_percent_of_their_mean_size": null}, "optB88-vdW against rev-vdW-DF2": {"on_each_member's_sign": {"agree": 2, "disagree": 0}, "on_each_pair's_order": {"agree": 0, "disagree": 0, "too_close_to_tell": 1}, "mean_difference": 0.045, "mean_absolute_difference_as_percent_of_the_mean_size": 12.9, "mean_absolute_difference_in_changes_between_members_as_percent_of_their_mean_size": null}, "RPBE against rev-vdW-DF2": {"on_each_member's_sign": {"agree": 2, "disagree": 0}, "on_each_pair's_order": {"agree": 0, "disagree": 0, "too_close_to_tell": 1}, "mean_difference": -0.2, "mean_absolute_difference_as_percent_of_the_mean_size": 57.1, "mean_absolute_difference_in_changes_between_members_as_percent_of_their_mean_size": null}}}, {"quantity": "the barrier, as the rise from the reactants to the highest of them, the top and the products, in eV", "methods_and_checks": ["Plane-wave PAW DFT. rev-vdW-DF2 made the structures and vibrations, from starts that learned potentials proposed, and r²SCAN+rVV10, optB88-vdW and RPBE are single points on those structures. optB88-vdW is close kin to rev-vdW-DF2, so their agreement shows little, and RPBE has no dispersion, so it binds large fragments too weakly. A star marks what is adsorbed. Each fragment is alone in its cell on a clean face, where a film that grows is crowded and rough. Energies are electronic, with no zero-point energy unless they say so. Against 15 barriers of small molecules on Ru, Rh, Ir and NiAl, derived from measurements (three are those of functionals that match molecular beams, one of them RPBE), the mean absolute error was 0.41 eV (46% of the mean size) in rev-vdW-DF2, 0.50 (55%) in r²SCAN+rVV10, 0.35 (39%) in optB88-vdW and 0.16 (18%) in RPBE. On average rev-vdW-DF2 put the 7 from the gas 0.56 eV (77%) too low, the 5 splittings on the surface 0.29 eV (31%) too low and the 3 recombinations 0.28 eV (22%) too high. In rev-vdW-DF2, 29 differences between them of over 0.2 eV (0.87 on average) were 58% off, and 86% had the right sign. So rev-vdW-DF2 missed our pass mark (0.2 eV and 25%, with differences under 50% off and 85% right in sign). RPBE met it. Trends between faces are barely tested. No measured case had a halogen, a precursor or a large ligand, or was on Mo or a silicide. In all 26 whole reactions that were checked against tabulated enthalpies (of metal halides, carbonyls and RuO₄), all four methods put the way from the gaseous precursor to the film too far uphill, by a mean 1.6 to 1.9 eV a molecule (47% to 57% of the mean size). Their spread doesn't show this error, and how it's shared among the steps is unknown."], "members": [{"member": "Al₃Sc(111)", "note": "Sc(cyclo[C(CH2)CHCHCHCH])(MeCp)2* is 0.13 eV higher in rev-vdW-DF2 in the lowest pose found with no bond past the usual limit. Sc(cyclo[C(CH2)CHCHCHCH])(MeCp)2* has a ring that lies on the slab, and holds its Sc by only one carbon, so it's well on the way to splitting. The top moves an atom of the slab by 0.93 Å, so it doesn't simply lie on the face as that was cut.", "rev-vdW-DF2": 0.35, "r²SCAN+rVV10": 0.41, "optB88-vdW": 0.36, "RPBE": 0.12}, {"member": "ScSi(010)", "note": "Sc(cyclo[C(CH2)CHCHCHCH])(MeCp)2* has a ring that lies on the slab, and holds its Sc by only one carbon, so it's well on the way to splitting.", "r²SCAN+rVV10": 0.58, "optB88-vdW": 0.48, "RPBE": 0.52}]}]}